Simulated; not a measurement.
{"what": "Modifying a surface, as before an etch: added HCl, on a rearranged form of bare β-Si₃N₄(0001)", "coverage": "9 HCl molecules in the cell, which is 6.0 per nm², or 3 for each (1×1) cell of the unreconstructed face", "series": "The coverage changes, through 1, 2, 4, 7, 9 and 14 in the cell.", "method": "Plane-wave PAW DFT in our DFT code, with a smooth cutoff centred on 570 eV, a Γ-centred 2×2 mesh, a dipole correction, and Gaussian smearing of 0.02 eV, extrapolated to zero. Slabs and gases were relaxed in r²SCAN+rVV10. RPBE, rev-vdW-DF2 and HSE06 are single points on the r²SCAN+rVV10 structures and lattice, and of those only rev-vdW-DF2 has dispersion. The cell keeps the untreated lattice, so a modified layer can be strained. Energies have no zero-point, thermal or spin–orbit terms, and none is a barrier. Each slab's energy had a search for lower electronic states, spin-polarised ones included (a lighter one in HSE06). Each gas is the lowest of a few shapes, in each functional's own lowest spin, which needn't be the measured ground state.", "starting_surface": "H₁₈N₆₀Si₄₅, over 149.9 Å². The slab was cut from the bulk crystal, with five atomic planes. Its lowest layers are held at the bulk's places, and their cut bonds are capped with H. Its top was annealed with the learned potential PET-MAD-S 1.6, and r²SCAN+rVV10 then chose among several forms. This is the cleaved face, whose threefold Si and twofold N atoms have states in the gap. The crystal's own narrow channels run straight through the slab, to its held back. All that, and any count in its name, describes the surface as it was first made. A further search with nothing added, on learned potentials and then in DFT, found a rearranged form, which is the start here. Its energy against the first, in eV a cell, is -1.51 in r²SCAN+rVV10, -1.93 in RPBE and -1.71 in rev-vdW-DF2. Back bonds broken: 3 Si–N. New ones: 9 Si–N. Pairs of tetrahedra that share an edge, which may be unusually reactive: 9, against 0 at first. Atoms other than H, N, O, S and halogens that lie over 1.2 Å from the first places that they best match: 3 Si (up to 2.2 Å). A real surface needn't have this form.", "search": "Basin hopping with short anneals, on the learned potentials PET-MAD-XS and PET-MAD-S (1.6), which have no spin, tried 23,390 structures, with the added atoms on the surface, in its bonds and beneath it. From the lowest, 200 more were tried on another learned potential. The lowest from a search that began on the surface as it was first made was a start and a candidate too. The lowest structures from other starting surfaces, at a neighbouring coverage (after a further search) and with other added elements were also tried here, first on a learned potential. The surface's own atoms could move, but none was added or lost. A structure didn't count if a molecule had come off (but for a hydride that hydrogen bonds hold), if two like added atoms had bonded, if one lay among the held atoms, or if it stood over 6 Å above the starting top. DFT calculated 20 of them and relaxed 2, with PET-MAD-S choosing the optimiser's steps. The lowest in this cell needn't be the real surface's form, nor one that it can reach.", "known_errors": "This surface's values haven't been checked against measurements. On elemental metals, r²SCAN+rVV10 overbound 14 measured adatoms by a mean 12% of their bonds (0.41 eV), and RPBE erred by 5%. Against nine measured enthalpies of reactions among main-group gases, the bare electronic energies were off by a mean 2% (0.16 eV) in r²SCAN+rVV10, 8% in RPBE, 5% in rev-vdW-DF2 and 2% in HSE06. Against four of tungsten's fluorides, which also lack spin–orbit coupling, r²SCAN+rVV10 overbound by a mean 7% (0.9 eV). Removal energies haven't been checked against measurements, and aren't etch rates. They can jump by several eV between coverages, with how well the hole heals. Of about 1,600 whose remaining atoms another calculation also reached, a fifth were over 10% lower with the rest in its lowest known form. RPBE's removal energies can be far below the others'. In one test each on Si, TiN and HfO₂, relaxing the slabs in RPBE at its own volume raised them by 1, 5 and 19% (up to 0.65 eV), which closed under a fifth of that difference. A second search, twice as hard and from another seed, ended over 0.05 eV a cell above or below the first in 3 of 78 plain overlayers, and in 33 of 76 rebuilt layers. Those 33 differed by a median 3% of the mean reaction energy (0.04 eV), and four by over 10%. On the same structures and one k-point, VASP differed from our DFT code by a mean 0.7% in both 173 reaction energies (0.01 eV) and 100 removal energies (0.03 eV). Lower structures can still have been missed. A rebuilt layer's shift of levels depends on the structure that its search ended in, which all the methods share. In 76 such layers a second search moved it by a mean 22% (0.24 eV) in r²SCAN+rVV10, and by up to 2 eV, with a change of sign. It moved 78 plain overlayers' shifts by a mean 4%, and seven of those by 0.05 to 0.5 eV.", "lowest_structure_in_r²SCAN+rVV10": "Back bonds broken in the cell: 9. Added atoms that lie beneath a neighbour, other than H on N, O or a halogen: 0. Atoms other than H, N, O, S and halogens that lie over 1.2 Å from the starting places that they best match: 3 Si (up to 2.2 Å). Still whole: 0 of the 9 HCl. New bonds among the surface's own atoms: 3 Si–N. These changes count from the rearranged start. Of the back bonds of the surface as it was first made it breaks fewer (none), so some may only undo that rearrangement.", "reaction_energies_eV (negative is downhill)": [{"reaction": "HCl(g) → HCl(surface, split or whole)", "mean_from_the_starting_surface": {"r²SCAN+rVV10": -3.56, "RPBE": -2.66, "rev-vdW-DF2": -3.25, "HSE06": -3.27}, "methods_on_its_sign": "they agree", "mean_from_7_to_9_in_the_cell": {"r²SCAN+rVV10": -3.77, "RPBE": -2.85, "rev-vdW-DF2": -3.48, "HSE06": -3.49}}], "taking_off_an_atom": {"about": "The energy to take one atom of the surface into the gas, alone or with ligands from within 5 Å. PET-MAD-S ranked up to 12 unlike atoms that have enough within that reach, mostly with only their own and the nearest others, and DFT relaxed what the easiest of those left behind. That had no further search, so each value is an upper bound on its reaction's energy in this cell. A lone atom was taken from a modified site. Bonds and moves are net changes, since a like atom can drop into the hole. Only these products were tried."}, "the_modified_layer": {"about": "All in r²SCAN+rVV10, as means over each group. For the surface's own atoms, two numbers are the values before and after the modification. Bonds are judged by distance. A back bond joins two of the starting surface's atoms, other than H and terminal groups, and counts as broken once it's 25% longer or another atom has gone into it. ICOHP (more negative for a stronger covalent bond, and not a bond energy) and the bond order ICOBI come from our DFT code's own, still provisional projection, and compare only between bonds of the same elements. Bader's charges are left out where their basins are in doubt. Löwdin's depend on the projection, and show only trends.", "added_atoms": [{"atoms": "9 Cl, bonded to 1 Si", "height_over_those_Å": 1.8, "Bader_charge_e": -0.79, "Löwdin_charge_e": -0.25, "Cl–Si": {"length_Å": 2.068, "ICOHP_eV": -7.52, "ICOBI": 0.85}}, {"atoms": "9 H, bonded to 1 N", "height_over_those_Å": 0.86, "Bader_charge_e": 0.43, "Löwdin_charge_e": 0.33, "H–N": {"length_Å": 1.012, "ICOHP_eV": -8.65, "ICOBI": 0.82}}], "lowest_and_highest_added_atom_over_the_starting_top_Å": [0.3, 1.31], "mean_distance_to_the_nearest_like_added_atom_Å": {"Cl": 4.25, "H": 3.4}, "the_surface's_atoms": [{"atoms": "9 N, bonded to 1 H of the added atoms", "rise_Å": 0.01, "Bader_charge_e": [-2.34, -2.03], "change_of_Löwdin_charge_e": 0.0, "back_bonds_an_atom": {"before": 3.0, "kept": 2.0, "broken": 1.0}, "kept_back_bonds": {"to": "Si", "length_Å": [1.745, 1.696], "ICOHP_eV": [-8.06, -8.59], "ICOBI": [0.827, 0.827]}}, {"atoms": "9 Si, bonded to 1 Cl of the added atoms", "rise_Å": 0.21, "Bader_charge_e": [3.09, 3.18], "change_of_Löwdin_charge_e": -0.03, "back_bonds_an_atom": {"before": 3.7, "kept": 2.7, "broken": 1.0, "new": {"N": 0.3}}, "kept_back_bonds": {"to": "N", "length_Å": [1.726, 1.708], "ICOHP_eV": [-8.46, -8.2], "ICOBI": [0.904, 0.803]}}], "broken_back_bonds_in_the_cell": 9}, "levels_eV": {"about": "The edges are the highest filled and lowest empty levels on the mesh, from the vacuum over the top face. The whole slab's are often states of its untreated back, so the upper half's take only levels with a third or more of their weight above about the starting slab's middle, and can jump by 1 eV or more as a level crosses that share. They are a thin slab's, which may be surface states, and aren't the bulk's ionisation energy or electron affinity.", "edges": {"r²SCAN+rVV10": {"before": {"whole_slab": [-6.38, -3.11], "upper_half": [-6.38, -3.11]}, "after": {"whole_slab": [-6.45, -1.81], "upper_half": [-6.45, -1.09]}}, "HSE06": {"before": {"whole_slab": [-6.97, -2.82], "upper_half": [-6.97, -2.82]}, "after": {"whole_slab": [-7.08, -2.04], "upper_half": [-7.08, -1.0]}}}, "rise_of_the_vacuum_level_over_the_held_atoms'_potential": {"r²SCAN+rVV10": -0.1, "RPBE": -0.07, "rev-vdW-DF2": -0.16, "HSE06": -0.08}}, "other_structures": {"others_that_r²SCAN+rVV10_relaxed_to_within_0.01_to_0.2_eV_a_cell": 0}, "structure": {"about": "Relaxed in r²SCAN+rVV10, in Cartesian Å, and without its 60 deepest atoms.", "cell": [[13.158, 0.0, 0.0], [-6.579, 11.395, 0.0], [0.0, 0.0, 27.0]], "added": ["Cl 2.05 1.35 10.80", "Cl 2.05 8.95 10.80", "Cl 8.63 5.15 10.80", "Cl 6.72 1.35 10.80", "Cl 6.72 8.94 10.80", "Cl 0.14 5.15 10.80", "Cl -2.19 8.70 10.80", "Cl 4.39 4.90 10.80", "Cl 10.96 1.10 10.80", "H -1.99 5.76 9.79", "H 4.59 1.96 9.79", "H 4.59 9.55 9.79", "H 2.59 6.79 9.79", "H -3.98 10.59 9.79", "H 9.17 2.99 9.79", "H -0.60 10.25 9.79", "H 5.98 6.45 9.79", "H -0.60 2.65 9.79"], "others": ["N 2.19 3.80 9.06", "N 8.77 0.00 9.06", "N -4.39 7.60 9.06", "Si 1.54 2.22 8.99", "Si 3.89 4.02 8.99", "Si 1.54 9.82 8.99", "Si 10.46 0.22 8.99", "Si 8.12 6.02 8.99", "Si -2.69 7.82 8.99", "Si 7.73 1.36 8.99", "Si 7.73 8.95 8.99", "Si 1.16 5.15 8.99", "N 4.58 2.48 8.92", "N 4.58 10.08 8.92", "N -2.00 6.28 8.92", "N -0.14 9.99 8.92", "N -4.44 10.32 8.92", "N 6.44 6.19 8.92", "N 2.14 6.52 8.92", "N 8.72 2.73 8.92", "N -0.14 2.39 8.92", "N 4.39 0.00 7.65", "N 4.39 7.60 7.65", "N -2.19 3.80 7.65", "Si 5.07 1.59 7.56", "Si 5.07 9.18 7.56", "Si -3.91 11.19 7.56", "Si 2.67 7.39 7.56", "Si -1.51 5.39 7.56", "Si 9.25 3.60 7.56", "Si -1.16 10.01 7.56", "Si 5.42 6.21 7.56", "Si -1.16 2.41 7.56", "N 1.98 1.38 7.55", "N 6.79 1.39 7.55", "N 1.98 8.98 7.55", "N 6.79 8.98 7.55", "N 8.56 5.18 7.55", "N 0.21 5.19 7.55", "N 4.39 4.83 7.55", "N 10.97 1.03 7.55", "N -2.19 8.62 7.55", "N 8.77 0.00 6.10", "N 2.19 3.80 6.10", "N -4.39 7.60 6.10", "Si 1.51 9.81 6.10", "Si 10.49 0.21 6.10", "Si 7.74 1.38 6.10", "Si 8.09 6.01 6.10", "Si 7.74 8.98 6.10", "Si 1.51 2.21 6.10", "Si 3.91 4.00 6.10", "Si 1.16 5.18 6.10", "Si -2.67 7.80 6.10", "N 4.62 2.42 6.10", "N -4.40 10.39 6.10", "N 4.62 10.02 6.10", "N 2.18 6.59 6.10", "N -1.96 6.22 6.10", "N 8.75 2.79 6.10", "N -0.21 9.98 6.10", "N 6.36 6.19 6.10", "N -0.21 2.39 6.10"]}, "run_times": ["r²SCAN+rVV10 relaxation of the starting surface in our DFT code, with other functionals' single points, 2 runs (123 atoms): 472 to 1,099 s each on 16 vCPUs (AMD EPYC, Intel Xeon).", "r²SCAN+rVV10 relaxations of a gas in our DFT code, with other functionals' single points, 3 runs (2 to 5 atoms): 56 to 291 s each on 8 vCPUs (AMD EPYC).", "relaxations with the treatment undone, on the learned potential PET-MAD-S (1.6): 40 s on 16 vCPUs (Intel Xeon 6975P-C).", "HSE06 single points in our DFT code, from r²SCAN+rVV10's states, 2 runs (123 to 141 atoms): 32 to 76 s each on one H100.", "basin hopping on the learned potentials PET-MAD-XS and PET-MAD-S (1.6), 6 runs (141 atoms): 2,692 to 10,275 s each on 16 vCPUs (AMD EPYC, Intel Xeon).", "random changes to structures, with no calculation: 9 s on 4 vCPUs (Intel Xeon).", "relaxations with a learned potential, and not DFT, 4 runs (141 atoms): 1 to 19 s each on one shared H100.", "r²SCAN+rVV10 relaxations of a coverage's candidates in our DFT code, with other functionals' single points (141 atoms): 2,474 s on 16 vCPUs (Intel Xeon).", "r²SCAN+rVV10 relaxations of the surfaces that products leave behind, in our DFT code, with other functionals' single points (137 atoms): 1,652 s on 16 vCPUs (Intel Xeon)."]}